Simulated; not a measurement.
{"formula": "CdGeN2", "space_group": "Pna2_1", "property": "point defect", "of": {"defect": "N on Ge's site"}, "method": {"name": "HSE06 supercell at one k-point, with the atoms held where r²SCAN left them after a search in PBEsol, and corrected for its size", "program": "VASP 6.6.1, with our DFT code for the band gap and the permittivities, and pydefect 0.10.1 for the correction", "known_error": "This sort of defect wasn't checked systematically, but donors' levels deeper than 0.1 eV were 0.3 eV from measured ones on average, and anion vacancies' 0.5 eV."}, "notes": ["Charges from +1 to −1 were calculated, in a supercell of 64 atoms whose images lie 10.4 Å apart. There, at one mean-value k-point, away from Γ, VASP relaxed nine defect structures with PBEsol, and then, with r²SCAN, the best at each charge that the defect held. A relaxation stops, often at its first step in the second functional, once it is predicted to gain under 4 meV more in the first or 8 meV in the second, and that gain is counted. One that runs out of steps may have up to 50 meV left. The size correction (after Kumagai and Oba) uses a static permittivity of 10.8 to 11.9 by axis.", "Only the nearest neighbours are listed, so longer bonds may be left out.", "The remaining notes are on the crystal's structure and ground state.", "The gap in r²SCAN is typically 20 to 30% too narrow, by our tests."], "caution": "Some of these results are doubtful; see the notes after them.", "structure": {"cell": {"a": 5.613, "b": 6.891, "c": 5.425}, "sites": [["Cd", "4a", 0.0789, 0.1236, 0], ["Ge", "4a", 0.0662, 0.6254, 0.0033], ["N", "4a", 0.0475, 0.5928, 0.3435], ["N", "4a", 0.1143, 0.1576, 0.4151]], "relaxed_in": "r²SCAN", "starting_structure": "a calculated one from the Materials Project"}, "values": {"host_band_gap_eV": 2.27, "stable_charges": null, "transition_levels": [{"charges": "+1/0", "above_valence_band_eV": null, "below_conduction_band_eV": null}]}, "ground_state": {"method": "r²SCAN", "program": "our DFT code", "energy_above_hull_meV_per_atom": 0, "magnetic_order": "none"}, "notes_on_the_results": {"notes": ["VASP then ran HSE06 on two of the defect's structures and on the perfect cell, with the atoms held. Those are the states that were stable in r²SCAN or might become so, and the hybrid hasn't tested any other charge. The valence-band top is the perfect cell's highest level, moved by r²SCAN's step from its k-point to the true top, and the gap of 2.3 eV is HSE06's by our DFT code.", "The study in r²SCAN has these doubts. At a charge of +1 the search missed a lower structure, that of the next charge, so its energy and levels aren't settled. That charge may be the lowest in mid-gap, so the energy there isn't settled. A separate search, for the crystal's doping limits, found this defect lower, with a formation energy at the valence-band top of 4.99 eV at a charge of +3 and 3.48 eV at +2. So which charges are stable isn't settled, nor is any level or energy that this undercuts. The hybrid ran only on its structures, so a level beside a charge of +3, +2, +1 and 0 isn't settled here either.", "As the Fermi level rises through the gap, the defect's charge seems to go from +1 to 0. (+1/0) isn't settled, and came out 1.50 eV above the valence-band top and 0.76 eV below the conduction-band bottom. No negative state was found to be stable in the gap.", "Counting from the valence-band top, the study from r²SCAN's energies, in the same gap, has (+1/0) at 1.48 eV. Not all of that study's levels are settled.", "At a charge of +1, it has 4 N at 1.48 to 1.55 Å, where Ge had 4 N at 1.86 Å. At a charge of 0, with one unpaired electron and 55% of the atoms' spin on one N, it has 3 N at 1.42 Å, where Ge had 4 N at 1.86 Å (of which 1 N is now 2.59 Å away), and lies 0.6 Å off the site."]}, "run_times": {"this_property": ["Our DFT code, r²SCAN single point (16 atoms, 48 k-points): 8 s on 4 vCPUs (Intel Xeon 6975P-C).", "Our DFT code, HSE06 single point with band energies (16 atoms, 90 k-points, bands at 1 k-point): 1.9 min on 16 vCPUs (AMD EPYC).", "Our DFT code, r²SCAN single point with band energies (16 atoms, 108 k-points, bands at 4 k-points): 14 s on 4 vCPUs (AMD EPYC 9R45).", "Our DFT code, r²SCAN DFPT Γ-point phonons, permittivity and Born charges with their ground state (16 atoms, 120 k-points, further k-points of its own for the field's response): 9 s on one H100 GPU.", "pydefect, finite-size charge corrections, 9 runs: 2 to 4 s each on 4 vCPUs (AMD EPYC), summing to 24 s.", "Its runs, timed or not, include those on the perfect crystal, and the semilocal search for the defect's structures."]}}